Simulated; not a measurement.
{"formula": "NaBa3Ru2O9", "space_group": "P6_3/mmc", "property": "electric field gradients and quadrupole couplings", "method": {"name": "r²SCAN", "program": "dft", "known_error": "In our tests on 74 crystals, none a known magnet or with a U, 83 quadrupole couplings lay typically 10% from the measured ones, but small ones can be far off, and in four salts with nearly degenerate d orbitals Fe's Mössbauer splittings were mostly 1.6 to 3 times too large."}, "notes": ["The gradients are for atoms at rest. Vzz is the tensor's principal value of largest size. A coupling is the size of eQVzz/h, for the isotope's tabulated quadrupole moment Q (Stone, IAEA, INDC(NDS)-0833, 2021). A site's number counts its element's sites in the structure's order.", "The gradients are those of the magnetic state, whose order, uneven filling of the orbitals or slight distortion can give a site a gradient or an asymmetry that the structure's symmetry forbids. Where it makes a site's atoms differ, the largest is given. An NQR line leaves out the hyperfine field of that order, which would split it.", "The remaining notes are on the crystal's structure and ground state.", "Without a U, r²SCAN can turn an insulating oxide or halide with moments into a metal.", "r²SCAN can give a metal moments that are too large, or that the real one lacks, and can choose the wrong order."], "caution": "Some of these results are doubtful; see the notes after them.", "structure": {"cell": {"a": 5.865, "c": 14.484}, "sites": [["Na", "2a", 0, 0, 0], ["Ba", "2b", 0, 0, 0.25], ["Ba", "4f", "1/3", "2/3", 0.0913], ["Ru", "4f", "1/3", "2/3", 0.6549], ["O", "6h", 0.5174, 0.0348, 0.25], ["O", "12k", 0.1774, 0.3548, 0.5899]], "relaxed_in": "r²SCAN", "starting_structure": "a measured one from the Crystallography Open Database"}, "values": {"sites": {"Na": {"Vzz_1e21_V_per_m2": 0.0}, "Ba1": {"Vzz_1e21_V_per_m2": 0.27, "asymmetry": 0.0, "isotope": "137Ba", "quadrupole_coupling_size_MHz": 1.57, "highest_NQR_line_MHz": 0.783}, "Ba2": {"Vzz_1e21_V_per_m2": 2.73, "asymmetry": 0.0, "isotope": "137Ba", "quadrupole_coupling_size_MHz": 15.6, "highest_NQR_line_MHz": 7.78}, "Ru": {"Vzz_1e21_V_per_m2": -5.36, "asymmetry": 0.0, "isotope": "101Ru", "quadrupole_coupling_size_MHz": 59.7, "highest_NQR_line_MHz": 17.9}, "O1": {"Vzz_1e21_V_per_m2": -5.11, "asymmetry": 0.15, "isotope": "17O", "quadrupole_coupling_size_MHz": 3.17, "highest_NQR_line_MHz": 0.946}, "O2": {"Vzz_1e21_V_per_m2": 4.64, "asymmetry": 0.51, "isotope": "17O", "quadrupole_coupling_size_MHz": 2.87, "highest_NQR_line_MHz": 0.824}}}, "ground_state": {"method": "r²SCAN", "program": "dft", "energy_above_hull_meV_per_atom": 0, "magnetic_order": "antiferromagnetic"}, "notes_on_the_results": {"notes": ["At Na, Vzz is under 0.005 in size, and is counted as zero.", "At Ba1, Ba2, Ru, O1 and O2, a coarser mesh of k-points may change the gradient by up to a quarter, or by 0.04 × 10²¹ V/m² where it is small.", "The remaining notes are on the crystal's structure and ground state.", "The Ru ions lie on a symmetry axis and, by a rough count from the net moment, may have their d level partly filled. Uniform strains that split it led to no clearly lower state, but no run started from a Jahn–Teller distortion that alternates from ion to ion. So r²SCAN could have missed a gap that needs such a distortion, or an order of the orbitals or charges.", "The ground state's Fermi level lies about 0.1 eV below a gap of about 0.9 eV, with 2 holes between them for every 30 atoms.", "The ground state leaves out spin–orbit coupling, which is strong on Ru, and can change or remove the moments, and with them the order and any gap."]}, "run_times": {"this_property": ["r²SCAN single point with electric field gradients, 2 runs (30 atoms, spin-polarised): 49 s (147 k-points) and 84 s (324 k-points) on 16 vCPUs (AMD EPYC)."]}}